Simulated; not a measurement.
{"formula": "Rh5Ga2Al", "space_group": "Pbam", "property": "electric field gradients and quadrupole couplings", "method": {"name": "r²SCAN", "program": "dft", "known_error": "In our tests on 74 crystals, 83 quadrupole couplings of various elements lay typically 10% from the measured ones, and within 25% four times in five, though small ones can be far off."}, "notes": ["The gradients are for atoms at rest. Vzz is the tensor's principal value of largest size. A coupling is the size of eQVzz/h, for the isotope's tabulated quadrupole moment Q (Stone, IAEA, INDC(NDS)-0833, 2021). A site's number counts its element's sites in the structure's order."], "caution": "Some of these results are doubtful; see the notes after them.", "structure": {"cell": {"a": 5.222, "b": 10.087, "c": 4.138}, "sites": [["Rh", "2a", 0, 0, 0], ["Rh", "4g", 0.143, 0.2698, 0], ["Rh", "4h", 0.1658, 0.6135, 0.5], ["Ga", "4h", 0.1511, 0.8684, 0.5], ["Al", "2c", 0, 0.5, 0]], "relaxed_in": "r²SCAN", "starting_structure": "a calculated one from the Alexandria database"}, "values": {"sites": {"Rh1": {"Vzz_1e21_V_per_m2": 1.6, "asymmetry": 0.35}, "Rh2": {"Vzz_1e21_V_per_m2": 2.42, "asymmetry": 0.25}, "Rh3": {"Vzz_1e21_V_per_m2": 3.2, "asymmetry": 0.73}, "Ga": {"Vzz_1e21_V_per_m2": 3.4, "asymmetry": 0.33, "isotope": "69Ga", "quadrupole_coupling_size_MHz": 14.1, "highest_NQR_line_MHz": 7.16}, "Al": {"Vzz_1e21_V_per_m2": 1.06, "asymmetry": 0.87, "Vzz_axis": "along a (towards a neighbouring Rh)", "isotope": "27Al", "quadrupole_coupling_size_MHz": 3.75, "highest_NQR_line_MHz": 1.01}}}, "ground_state": {"method": "r²SCAN", "program": "dft", "energy_above_hull_meV_per_atom": 16, "magnetic_order": "none"}, "notes_on_the_results": {"notes": ["By Löwdin's projections, Al's p orbital along the axis of Vzz holds 0.71 electrons, and the two across it 0.72 each on average. These counts move charge from anions to cations, so they compare only between sites with like neighbours, and to about 0.03 electron. In our tests an imbalance of under 0.2 electron followed the gradient poorly.", "At Rh1, Rh2, Rh3 and Ga, a coarser mesh of k-points may change the gradient by up to a quarter, or by 0.04 × 10²¹ V/m² where it is small.", "Where the asymmetry is near 1, Vzz's sign and axis say little."]}, "run_times": {"this_property": ["r²SCAN single point with electric field gradients, 2 runs (16 atoms): 15 s (400 k-points) and 29 s (900 k-points) on 16 vCPUs (AMD EPYC).", "r²SCAN single point (16 atoms, 400 k-points): 20 s on 16 vCPUs (AMD EPYC).", "Together these used 17 vCPU-minutes."]}}